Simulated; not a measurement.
{"formula": "TaNbCAs", "space_group": "P6_3mc", "property": "orbital make-up of the electronic states", "method": {"name": "r²SCAN, with Löwdin's projections of the states", "program": "our DFT code", "known_error": "In our tests on 61 crystals, our DFT code and VASP agreed within 0.05 eV on a centre and 1 point on a share nine times in ten, but another choice of orbitals often changes a share by 10 to 60% of itself, and typically moves a centre by 0.1 eV, or by 0.3 for an early metal's d and 0.7 for a metal's p."}, "notes": ["Our DFT code projects the states on free atoms' orbitals, made orthogonal by Löwdin's method, and our own script averages over energy, so counts and shares are approximate.", "A shell's centre is the mean energy of the middle 80% of its filled states, over all its element's atoms, and its marks are the means around their 10% and 90% points. Its count includes its share of the bonds, so a formally empty shell has one too.", "Energies are from the Fermi level, and states are counted down to −17 eV. A shell may have gaps between its marks, so its centre is a mean and needn't be a level. Weight in a distant band can pull a mark far out, and the centre too.", "Densities of states are of both spins, and are converged to about 5%, except beside narrow peaks and in dips. Those at the Fermi level are averaged over about 0.1 eV, so beside a steep edge they take in its tail.", "The rest of the states lies in shells that aren't named, such as most elements' outer s, or in no orbital, as between the atoms. Most metals' empty p shells aren't projected on, so their neighbours' counts and shares take in part of that weight.", "These states are calculated without spin–orbit coupling, which would split Ta 5d."], "structure": {"cell": {"a": 3.34, "c": 11.833}, "sites": [["Ta", "2b", "1/3", "2/3", 0], ["Nb", "2b", "1/3", "2/3", 0.3115], ["C", "2a", 0, 0, 0.4082], ["As", "2b", "1/3", "2/3", 0.655]], "relaxed_in": "r²SCAN", "starting_structure": "a calculated one from the Open Quantum Materials Database"}, "values": {"filled_shells": {"Ta 5d": {"electrons_per_atom": 3.9, "centre_eV": -4.13, "lower_mark_eV": null, "upper_mark_eV": -1.1}, "Nb 4d": {"electrons_per_atom": 4.1, "centre_eV": -3.85, "lower_mark_eV": null, "upper_mark_eV": -0.9}, "C 2p": {"electrons_per_atom": 3.3, "centre_eV": -5.04, "lower_mark_eV": -6.8, "upper_mark_eV": -3.2}, "As 4s": {"electrons_per_atom": 1.5, "centre_eV": -12.19, "lower_mark_eV": -13.5, "upper_mark_eV": -8.9}, "As 4p": {"electrons_per_atom": 3.6, "centre_eV": -4.26, "lower_mark_eV": -6.7, "upper_mark_eV": -1.7}}, "states_at_the_fermi_level_per_eV_per_atom": 0.31, "mean_states_per_eV_per_atom_in_ranges_from_the_fermi_level": {"−1.5 to 0 eV": 0.26, "−0.3 to 0 eV": 0.31, "0 to 0.3 eV": 0.34, "0 to 1.5 eV": 0.49}, "shares_at_the_fermi_level_percent": {"Nb 4d": 44, "Ta 5d": 34, "As 4p": 12, "C 2p": 6, "As 4s": 1, "the rest": 3}, "states_at_the_fermi_level_per_eV_per_atom_of_its_element": {"Ta 5d": 0.42, "Nb 4d": 0.55, "C 2p": 0.075, "As 4s": 0.014, "As 4p": 0.15}}, "ground_state": {"method": "r²SCAN", "program": "our DFT code", "energy_above_hull_meV_per_atom": 25, "magnetic_order": "none"}, "notes_on_the_results": {"notes": ["Part of Ta 5d lies far down, among the s bands, which pull its lower mark down to −9.8 eV, so that isn't given as a value.", "Part of Nb 4d lies far down, among the s bands, which pull its lower mark down to −9.2 eV, so that isn't given as a value.", "Within 1.5 eV of the Fermi level the density of states, per eV and atom and averaged over about 0.1 eV, is highest (0.85) at the upper end of that range. Within 1.5 eV of the Fermi level it is lowest (0.17) at −1.00 eV."]}, "run_times": {"this_property": ["Our DFT code, r²SCAN single point with density of states (8 atoms, 432 k-points, 3,174-point k-mesh for the density of states): 63 s on 4 vCPUs (AMD EPYC)."]}}